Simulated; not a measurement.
{"formula": "Tl2Mn(SeO4)2·6H2O", "space_group": "P2_1/c", "property": "refractive index and optical absorption", "method": {"name": "r²SCAN+U by independent particles, moved to HSE06's gap, without excitons, local fields, phonons or spin–orbit coupling", "program": "dft", "known_error": "We have no test on magnets, and in our tests on 54 other crystals with direct gaps over 1.2 eV, it missed the refractive index measured below the gap by 3% on average."}, "notes": ["In a magnet one shift for all transitions is crude, and those within an ion's own shell, which colour many such crystals, are missing. If p, d or f levels of Tl form a band edge, spin–orbit coupling mixes them, which can brighten a weak or forbidden transition, though not one that parity forbids, and can shrink the spread between polarisations.", "Spin–orbit coupling, which is left out, narrows the band gap by an estimated 0.15 eV, and may move the onsets by as much.", "The onsets share the error of HSE06's gap. In our tests on 44 magnetic insulators of 3d metals, HSE06 missed the measured gap, mostly an edge of absorption, by 0.7 eV on average, and was usually too wide.", "Coordinates of k are in the reciprocal axes of the conventional cell.", "The remaining notes are on the crystal's structure and ground state.", "In our tests on oxides of divalent Mn or Ni, the gap in r²SCAN with a U was mostly too narrow, by up to 1.8 eV.", "With spin–orbit coupling a gap in r²SCAN+U is usually too narrow, so it needn't be nearer the real one than the gap without.", "r²SCAN+U can choose the wrong magnetic order, or give one to a crystal that really has none."], "caution": "The crystal's structure or ground state is in some doubt; see the notes after the results.", "values": {"refractive_index_at_long_wavelengths": 1.67, "electronic_permittivity": 2.8, "refractive_index_at_589_nm": 1.7, "birefringence_at_long_wavelengths": 0.009, "birefringence_at_589_nm": 0.009, "abbe_number": 40, "onset_of_direct_absorption_at_1_per_μm_eV": 4.85, "onset_above_band_gap_eV": 0.47, "onset_of_direct_absorption_at_10_per_μm_eV": 6.03, "direct_absorption_at_589_nm_per_μm": 0, "efficiency_of_an_ideal_solar_cell_0.5_μm_thick_by_direct_absorption_percent": 0.0}, "measured": ["Measured: refractive index 1.6276 (single crystal, at 589 nm, least principal value).", "Measured: refractive index 1.6531 (single crystal, at 589 nm, greatest principal value).", "Measured: size of the birefringence 0.0255 (monoclinic Tutton's salt, single crystal, at 589 nm)."], "structure": {"cell": {"a": 6.339, "b": 12.655, "c": 9.39, "beta": 104.95}, "sites": [["Tl", "4e", 0.3485, 0.1564, 0.6412], ["Mn", "2a", 0, 0, 0], ["H", "4e", 0.0015, 0.1907, 0.8526], ["H", "4e", 0.0685, 0.6016, 0.7678], ["H", "4e", 0.1041, 0.1234, 0.2546], ["H", "4e", 0.3242, 0.0867, 0.2205], ["H", "4e", 0.3367, 0.6449, 0.5226], ["H", "4e", 0.3458, 0.5613, 0.4009], ["Se", "4e", 0.266, 0.6324, 0.0877], ["O", "4e", 0.0316, 0.6755, 0.1128], ["O", "4e", 0.0302, 0.1171, 0.8299], ["O", "4e", 0.1732, 0.1084, 0.1748], ["O", "4e", 0.2262, 0.5643, 0.9343], ["O", "4e", 0.3037, 0.5708, 0.4935], ["O", "4e", 0.3908, 0.555, 0.2258], ["O", "4e", 0.4285, 0.7337, 0.0835]], "relaxed_in": "r²SCAN+U (U = 1.7 eV on Mn)", "starting_structure": "a calculated one from the Open Quantum Materials Database"}, "ground_state": {"method": "r²SCAN+U", "program": "dft", "energy_above_hull_meV_per_atom": 3, "magnetic_order": "ferromagnetic", "kind_of_order_is_decided_in_this_method": false}, "notes_on_the_results": {"notes": ["Every transition is moved up by 1.11 eV, which makes the least direct gap 4.38 eV, as in HSE06. That is also its band gap, to within 0.02 eV.", "The transition across r²SCAN+U's least direct gap, at the zone-boundary point k = (0.5, 0, 0), is forbidden or nearly so: its Kane energy 2|p|²/m is under 0.01 eV. The first transition at that point whose mean Kane energy is 1 eV or more lies 1.55 eV higher.", "Direct absorption that is under 1 per μm, but can still matter in a thick piece, begins at the least direct gap of 4.38 eV.", "Some polarisation reaches 1 per μm at 4.69 eV, and at 4.93 eV all of them do, a spread of 0.24 eV. The first polarisation lies at 11° from a and the last at 51° from a, 62° apart. In between, the strongest absorption falls back to 1.1 per μm, at 4.82 eV.", "Up to 11 eV, the mean ε₂, smoothed by 0.1 eV, has peaks of 0.11 at 5.1 eV, 2.2 at 6.4 eV and 4.3 at 7.7 eV.", "The remaining notes are on the crystal's structure and ground state.", "The magnetic order is undecided, since the lowest states are too close to rank with confidence.", "The ground state's band edges weren't searched for again with spin–orbit coupling, so its gap with that may be too wide."]}, "run_times": {"this_property": ["HSE06 single point with band energies (62 atoms, 12 k-points, bands at 7 k-points, spin-polarised): 98 s on 32 vCPUs (AMD EPYC).", "r²SCAN+U single point with independent-particle optics (62 atoms, 63 k-points, 349 bands, k·p interpolation between the k-points, spin-polarised): 4.1 min on 16 vCPUs (AMD EPYC).", "r²SCAN+U single point with independent-particle optics (62 atoms, 63 k-points, 1 k-point for the optics, 101 empty bands, spin-polarised): 2.5 min on 16 vCPUs (AMD EPYC).", "Together these used 2.6 vCPU-hours."]}}